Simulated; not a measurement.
{"formula": "Ni7In2GaAs2", "space_group": "C2/m", "property": "orbital make-up of the electronic states", "method": {"name": "r²SCAN, with Löwdin's projections of the states", "program": "our DFT code", "known_error": "In our tests on 61 crystals, our DFT code and VASP agreed within 0.05 eV on a centre and 1 point on a share nine times in ten, but another choice of orbitals often changes a share by 10 to 60% of itself, and typically moves a centre by 0.1 eV, or by 0.3 for an early metal's d and 0.7 for a metal's p."}, "notes": ["Our DFT code projects the states on free atoms' orbitals, made orthogonal by Löwdin's method, and our own script averages over energy, so counts and shares are approximate.", "A shell's centre is the mean energy of the middle 80% of its filled states, over all its element's atoms, and its marks are the means around their 10% and 90% points. Its count includes its share of the bonds, so a formally empty shell has one too.", "Energies are from the Fermi level, and states are counted down to −12 eV, or −17 for In 5s, In 5p, Ga 4s, Ga 4p, As 4s and As 4p. A shell may have gaps between its marks, so its centre is a mean and needn't be a level. Weight in a distant band can pull a mark far out, and the centre too.", "Densities of states are of both spins, and are converged to about 5%, except beside narrow peaks and in dips. Those at the Fermi level are averaged over about 0.1 eV, so beside a steep edge they take in its tail.", "The rest of the states lies in shells that aren't named, such as most elements' outer s, or in no orbital, as between the atoms. Most metals' empty p shells aren't projected on, so their neighbours' counts and shares take in part of that weight.", "These states are calculated without spin–orbit coupling, which would split In 5p."], "values": {"filled_shells": {"Ni 3d": {"electrons_per_atom": 8.9, "centre_eV": -2.01, "lower_mark_eV": -3.7, "upper_mark_eV": -0.8}, "In 5s": {"electrons_per_atom": 1.3, "centre_eV": -5.62, "lower_mark_eV": -8.4, "upper_mark_eV": -1.9}, "In 5p": {"electrons_per_atom": 1.9, "centre_eV": -3.8, "lower_mark_eV": null, "upper_mark_eV": -0.9}, "Ga 4s": {"electrons_per_atom": 1.3, "centre_eV": -7.64, "lower_mark_eV": -9.4, "upper_mark_eV": -2.9}, "Ga 4p": {"electrons_per_atom": 2.6, "centre_eV": -4.1, "lower_mark_eV": -6.9, "upper_mark_eV": -1.5}, "As 4s": {"electrons_per_atom": 1.7, "centre_eV": -11.63, "lower_mark_eV": -12.8, "upper_mark_eV": -5.6}, "As 4p": {"electrons_per_atom": 3.6, "centre_eV": -4.07, "lower_mark_eV": -6.4, "upper_mark_eV": -1.1}}, "states_at_the_fermi_level_per_eV_per_atom": 0.37, "mean_states_per_eV_per_atom_in_ranges_from_the_fermi_level": {"−1.5 to 0 eV": 1.27, "−0.3 to 0 eV": 0.45, "0 to 0.3 eV": 0.39, "0 to 1.5 eV": 0.44}, "shares_at_the_fermi_level_percent": {"Ni 3d": 57, "As 4p": 12, "In 5p": 12, "In 5s": 6, "Ga 4p": 3, "As 4s": 2, "Ga 4s": 1, "the rest": 7}, "states_at_the_fermi_level_per_eV_per_atom_of_its_element": {"Ni 3d": 0.36, "In 5s": 0.13, "In 5p": 0.26, "Ga 4s": 0.039, "Ga 4p": 0.13, "As 4s": 0.042, "As 4p": 0.27}}, "structure": {"cell": {"a": 5.096, "b": 5.086, "c": 13.501, "beta": 95.57}, "sites": [["Ni", "2a", 0, 0, 0], ["Ni", "4i", 0.1055, 0, 0.4106], ["Ni", "8j", 0.2153, 0.2497, 0.8698], ["In", "4i", 0.389, 0, 0.5997], ["Ga", "2b", 0, 0.5, 0], ["As", "4i", 0.0634, 0, 0.238]], "relaxed_in": "r²SCAN", "starting_structure": "a calculated one from the Alexandria database"}, "ground_state": {"method": "r²SCAN", "program": "our DFT code", "energy_above_hull_meV_per_atom": 102, "magnetic_order": "none"}, "notes_on_the_results": {"notes": ["Part of In 5p lies far down, among the s bands, which pull its lower mark down to −9.0 eV, so that isn't given as a value.", "Within 1.5 eV of the Fermi level the density of states, per eV and atom and averaged over about 0.1 eV, is highest (2.45) at the lower end of that range. Within 1.5 eV of the Fermi level it is lowest (0.37) at the Fermi level."]}, "run_times": {"this_property": ["Our DFT code, r²SCAN single point with density of states (12 atoms, 300 k-points, 1,620-point k-mesh for the density of states): 64 s on 16 vCPUs (Intel Xeon)."]}}